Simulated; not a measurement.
{"formula": "Y3CoAlS7", "space_group": "P6_3", "property": "effective masses", "method": {"name": "r²SCAN without spin–orbit coupling or phonons, as the bare bands' conductivity masses, averaged over each edge's carriers at 300 K", "program": "The DFT code and BoltzTraP2 26.3.1", "known_error": "We have no test on magnets or on bands as narrow as its electrons' and holes', whose masses depend strongly on the functional, and whose real carriers often hop as small polarons."}, "notes": ["A carrier's mass is the harmonic mean over directions.", "The distance to the next band is the least at one k-point, among the states within 0.1 eV of the edge.", "The masses are averaged over magnetic domains.", "The moments are held in their order, which a real crystal may have lost at 300 K. Another order, even of nearly the same energy, can halve or double a heavy mass.", "The remaining notes are on the crystal's structure and ground state.", "r²SCAN can choose the wrong magnetic order, or give one to a crystal that really has none."], "caution": "Some of these results are doubtful; see the notes after them.", "structure": {"cell": {"a": 9.6, "c": 6.146}, "sites": [["Y", "6c", 0.1543, 0.3777, 0], ["Co", "2a", 0, 0, 0.3281], ["Al", "2b", "1/3", "2/3", 0.426], ["S", "2b", "1/3", "2/3", 0.7887], ["S", "6c", 0.0912, 0.5698, 0.2713], ["S", "6c", 0.1019, 0.2351, 0.5929]], "relaxed_in": "r²SCAN", "starting_structure": "a calculated one from the Materials Project"}, "values": {"electron_mass_mₑ": 7.9, "electron_masses_by_direction_mₑ": {"in the ab plane": 28, "along c": 3.2}, "electron_density_of_states_mass_mₑ": 4.5, "effective_density_of_conduction_states_at_300_K_per_cm3": 2.4e+20, "distance_to_the_next_conduction_band_of_its_spin_eV": 0.47, "hole_mass_mₑ": 5.4, "hole_masses_by_direction_mₑ": {"in the ab plane": 14, "along c": 2.4}, "hole_density_of_states_mass_mₑ": 4.8, "effective_density_of_valence_states_at_300_K_per_cm3": 2.7e+20, "distance_to_the_next_valence_band_of_its_spin_eV": 0.01}, "ground_state": {"method": "r²SCAN", "program": "dft", "energy_above_hull_meV_per_atom": 29, "magnetic_order": "antiferromagnetic", "kind_of_order_is_decided_in_this_method": false}, "notes_on_the_results": {"notes": ["The gap of these bands, 0.68 eV, is well under HSE06's, 1.88, but HSE06 can overstate the gaps of such compounds, so either may be the nearer.", "The magnetic cell is twice as large as the crystal's primitive cell. That folds the bands, so the next band can be the same one, brought from another wavevector.", "The remaining notes are on the crystal's structure and ground state.", "In its magnetic order, a distortion shifts atoms by up to 0.02 Å, which is averaged out in the structure that is given.", "Without a U, the gap in r²SCAN of a compound with moments on an open d shell can be several times too narrow."]}, "run_times": {"this_property": ["r²SCAN single point with band energies, 7 runs (48 atoms, 40 k-points, spin-polarised): from 2.2 min (bands at 21 k-points) to 7.8 min (bands at 160 k-points) on 16 vCPUs (AMD EPYC), summing to 44 min.", "BoltzTraP2, band interpolation and Boltzmann transport (48 atoms, 16 bands, 312 irreducible k-points): 3 s on 4 vCPUs (AMD EPYC).", "Together these used 12 vCPU-hours."]}}